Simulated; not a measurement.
{"formula": "KFe3(SeO4)2(OH)6", "space_group": "R-3m", "property": "phonon spectrum", "method": {"name": "harmonic phonons by finite displacements in r²SCAN+U", "program": "The DFT code for the forces and phonopy 4.13 for the interpolation, with our own scripts for the force constants and sums", "known_error": "In our tests of r²SCAN on magnetic insulators, mostly with a U, the highest optical frequency at Γ, without any longitudinal shift, was typically 1% from the measured one and at worst 35% (17 crystals), and the entropy, which lacks the spins' part, up to 22% too low (4)."}, "notes": ["The force constants are from frozen waves at 6 distinct wavevectors, on a superlattice that is at least 14 Å across.", "Its magnetic state has less symmetry than its space group, as has any distortion that comes with it, which can split modes, and where it makes two kinds of one named point, the softer is listed.", "The LO–TO splitting is from Born charges and ε∞ found by perturbation theory with PBEsol+U, on the crystal as relaxed in PBEsol+U, with a U of 3.5 eV on Fe, so the longitudinal modes and the highest frequency are less sure than the rest.", "The optical frequencies at Γ are without the shift of the longitudinal modes.", "The sums over the modes are given whether or not the crystal survives to each temperature, and leave out anharmonicity, thermal expansion and the spins' part.", "The forces are those of its calculated ferrimagnetic order at 0 K.", "An instability between the calculated wavevectors could be missed, as could a weak one to a uniform strain.", "The Debye temperature is that of a Debye spectrum with the same mean frequency, and can lie far from the usual one, which rests on the sound waves.", "The dispersion's lines are in the reciprocal axes of the conventional cell, and run from Γ up to the wave that doubles the primitive cell. A point with * is interpolated, which is least sure for the lowest branches, and can make a real mode imaginary. At ζ = 0 the longitudinal modes have their shift for that direction. The moments make some equivalent directions unlike. Each line is only one of those, and its indices don't say which.", "Wavevectors q are in the reciprocal axes of the conventional cell.", "The remaining notes are on the crystal's structure and ground state.", "In our tests on oxides, the gap in r²SCAN with a U missed measured ones by 0.5 eV on average, and was about as often too wide as too narrow.", "r²SCAN+U can choose the wrong magnetic order, or give one to a crystal that really has none."], "caution": "The crystal's structure or ground state is in some doubt; see the notes after the results.", "structure": {"cell": {"a": 7.427, "c": 17.516}, "sites": [["K", "3a", 0, 0, 0], ["Fe", "9d", 0.5, 0, 0.5], ["H", "18h", 0.1383, 0.8617, 0.55], ["Se", "6c", 0, 0, 0.312], ["O", "6c", 0, 0, 0.4052], ["O", "18h", 0.121, 0.879, 0.7199], ["O", "18h", 0.1258, 0.8742, 0.1393]], "relaxed_in": "r²SCAN+U (U = 2.5 eV on Fe)", "starting_structure": "a measured one from the Crystallography Open Database"}, "values": {"has_imaginary_modes": false, "highest_frequency_cm-1": 3602, "optical_frequencies_at_gamma_cm-1": [103, 104, 109, 115, 115, 118, 132, 132, 147, 154, 155, 171, 182, 193, 194, 197, 198, 214, 215, 218, 218, 222, 237, 239, 269, 276, 314, 316, 320, 344, 345, 365, 366, 413, 419, 419, 420, 420, 423, 426, 448, 452, 456, 462, 485, 497, 510, 559, 563, 576, 588, 589, 667, 668, 766, 832, 832, 842, 845, 850, 852, 877, 887, 976, 1030, 1036, 1037, 1050, 1055, 3537, 3538, 3545, 3546, 3574, 3581], "highest_longitudinal_frequency_at_gamma_cm-1": 3600, "frequencies_at_zone_boundary_cm-1": {"q = (1/2, 0, 1/2)": [62, 71, 74, 79, 106, 111, 112, 118, 135, 135, 144, 147, 148, 154, 161, 182, 191, 195, 203, 203, 205, 218, 220, 225, 227, 235, 247, 273, 278, 300, 330, 341, 342, 348, 373, 374, 394, 397, 403, 417, 419, 439, 440, 452, 454, 456, 464, 464, 489, 538, 576, 579, 583, 595, 600, 666, 689, 748, 834, 844, 844, 852, 855, 866, 885, 886, 983, 1023, 1041, 1044, 1046, 1060, 3536, 3539, 3546, 3553, 3580, 3582], "q = (0, 1/2, 1)": [65, 66, 71, 100, 104, 108, 118, 129, 132, 137, 146, 146, 148, 152, 152, 183, 189, 190, 203, 206, 208, 220, 221, 226, 227, 233, 241, 268, 274, 295, 320, 331, 352, 355, 368, 371, 391, 393, 397, 428, 428, 436, 438, 446, 459, 460, 464, 464, 488, 544, 573, 579, 587, 588, 611, 670, 685, 746, 826, 834, 841, 851, 863, 869, 879, 899, 982, 1024, 1041, 1044, 1044, 1058, 3536, 3539, 3547, 3557, 3578, 3582], "q = (0, 0, 3/2)": [66, 67, 73, 79, 98, 99, 107, 107, 127, 128, 149, 151, 154, 157, 158, 189, 196, 198, 200, 201, 208, 209, 212, 221, 223, 232, 234, 259, 294, 311, 313, 320, 347, 348, 364, 364, 410, 413, 416, 416, 424, 425, 426, 455, 457, 462, 483, 484, 497, 510, 558, 561, 594, 596, 638, 664, 666, 765, 828, 829, 844, 847, 857, 859, 874, 931, 976, 1030, 1037, 1037, 1049, 1054, 3537, 3538, 3545, 3547, 3579, 3602]}, "dispersion_cm-1": {"(ζ, 0, 0)": {"ζ = 0": [0, 0, 0, 103, 105, 109, 115, 115, 118, 132, 133, 147, 154, 156, 171, 182, 193, 194, 198, 200, 215, 218, 218, 222, 237, 239, 244, 269, 276, 314, 316, 320, 344, 351, 365, 366, 413, 419, 419, 420, 423, 426, 426, 448, 455, 462, 464, 493, 507, 555, 559, 563, 576, 588, 589, 667, 673, 766, 832, 842, 845, 850, 852, 870, 877, 887, 976, 1033, 1037, 1046, 1050, 1055, 3538, 3542, 3546, 3556, 3575, 3581], "ζ = 3/4*": [61, 65, 84, 87, 95, 112, 115, 121, 123, 128, 143, 144, 152, 157, 158, 185, 194, 195, 203, 204, 207, 213, 221, 225, 225, 230, 235, 265, 290, 304, 322, 325, 348, 349, 366, 369, 399, 403, 404, 421, 427, 432, 437, 449, 452, 459, 469, 482, 505, 518, 567, 570, 588, 594, 618, 666, 676, 756, 831, 832, 844, 849, 854, 869, 877, 913, 979, 1030, 1037, 1040, 1050, 1054, 3538, 3540, 3546, 3549, 3578, 3592], "ζ = 3/2": [65, 66, 71, 100, 104, 109, 118, 129, 132, 137, 146, 146, 147, 152, 153, 184, 189, 189, 203, 208, 210, 219, 221, 226, 227, 232, 243, 269, 273, 294, 319, 332, 353, 354, 368, 372, 391, 394, 396, 427, 428, 436, 439, 442, 460, 461, 462, 464, 503, 540, 572, 573, 587, 587, 614, 670, 685, 746, 827, 833, 841, 851, 862, 870, 879, 900, 982, 1027, 1039, 1044, 1047, 1055, 3538, 3544, 3545, 3550, 3582, 3583]}, "(ζ, ζ, 0)": {"ζ = 0": [0, 0, 0, 103, 105, 109, 115, 115, 118, 132, 132, 147, 155, 156, 171, 182, 193, 194, 198, 200, 215, 218, 218, 222, 237, 239, 244, 269, 276, 314, 316, 320, 345, 350, 365, 366, 413, 419, 419, 420, 423, 426, 426, 448, 456, 462, 463, 497, 506, 552, 559, 563, 576, 588, 589, 668, 673, 766, 832, 842, 845, 850, 852, 870, 877, 887, 976, 1034, 1036, 1046, 1050, 1055, 3538, 3545, 3546, 3554, 3574, 3581], "ζ = 1/3*": [68, 71, 77, 97, 105, 108, 111, 124, 124, 135, 143, 143, 148, 156, 162, 174, 194, 198, 202, 204, 208, 218, 222, 223, 231, 232, 258, 263, 279, 288, 313, 341, 351, 354, 369, 386, 390, 396, 398, 417, 422, 438, 441, 443, 453, 463, 467, 473, 476, 555, 563, 577, 583, 600, 601, 678, 681, 745, 831, 840, 841, 850, 859, 873, 877, 892, 983, 1029, 1033, 1043, 1052, 1057, 3536, 3541, 3550, 3554, 3577, 3580], "ζ = 1/2": [65, 66, 71, 100, 104, 108, 118, 129, 132, 137, 146, 146, 148, 152, 152, 183, 189, 190, 203, 206, 208, 220, 221, 226, 227, 233, 241, 268, 274, 295, 320, 331, 352, 355, 368, 371, 391, 393, 397, 428, 428, 436, 438, 446, 459, 460, 464, 464, 488, 544, 573, 579, 587, 588, 611, 670, 685, 746, 826, 834, 841, 851, 863, 869, 879, 899, 982, 1024, 1041, 1044, 1044, 1058, 3536, 3539, 3547, 3557, 3578, 3582]}, "(0, 0, ζ)": {"ζ = 0": [0, 0, 0, 103, 103, 109, 115, 115, 118, 132, 132, 154, 154, 155, 171, 182, 193, 194, 197, 198, 214, 215, 218, 218, 224, 237, 239, 269, 305, 314, 316, 328, 344, 345, 365, 366, 413, 419, 419, 420, 420, 424, 426, 452, 456, 462, 478, 485, 497, 510, 559, 563, 588, 589, 625, 667, 668, 766, 832, 832, 845, 846, 850, 852, 887, 925, 976, 1030, 1036, 1037, 1050, 1055, 3537, 3538, 3546, 3546, 3581, 3600], "ζ = 3/4*": [45, 46, 61, 86, 100, 101, 119, 119, 123, 123, 138, 152, 153, 153, 168, 185, 195, 196, 198, 199, 209, 210, 220, 224, 224, 232, 234, 263, 300, 313, 315, 323, 344, 345, 366, 367, 409, 410, 410, 420, 425, 434, 434, 448, 452, 461, 480, 484, 497, 510, 559, 562, 592, 593, 632, 665, 666, 765, 829, 830, 845, 846, 855, 856, 881, 928, 976, 1030, 1036, 1037, 1050, 1055, 3537, 3538, 3545, 3547, 3580, 3601], "ζ = 3/2": [66, 67, 73, 79, 98, 99, 107, 107, 127, 128, 149, 151, 154, 157, 158, 189, 196, 198, 200, 201, 208, 209, 212, 221, 223, 232, 234, 259, 294, 311, 313, 320, 347, 348, 364, 364, 410, 413, 416, 416, 424, 425, 426, 455, 457, 462, 483, 484, 497, 510, 558, 561, 594, 596, 638, 664, 666, 765, 828, 829, 844, 847, 857, 859, 874, 931, 976, 1030, 1037, 1037, 1049, 1054, 3537, 3538, 3545, 3547, 3579, 3602]}}, "density_of_states": {"bin_width_cm-1": 200, "percent_of_modes": [23, 25, 21, 5, 12, 6, 0, 0, 0, 0, 0, 0, 0, 0, 0, 0, 0, 8, 0]}, "mean_frequency_cm-1": 678, "mean_frequency_by_element_cm-1": {"K": 128, "Fe": 247, "H": 1660, "Se": 336, "O": 438}, "debye_temperature_of_the_mean_frequency_K": 1301, "widest_gap_cm-1": 2476, "branch_groups": [{"branches": 34, "range_cm-1": [0, 355], "kinetic_energy_percent": {"O": 58, "Fe": 21, "Se": 11}}, {"branches": 21, "range_cm-1": [364, 638], "kinetic_energy_percent": {"O": 70, "H": 17}}, {"branches": 2, "range_cm-1": [664, 689], "kinetic_energy_percent": {"H": 93}}, {"branches": 1, "range_cm-1": [744, 766], "kinetic_energy_percent": {"H": 90}}, {"branches": 8, "range_cm-1": [826, 931], "kinetic_energy_percent": {"O": 83, "Se": 15}}, {"branches": 1, "range_cm-1": [976, 983], "kinetic_energy_percent": {"H": 93}}, {"branches": 5, "range_cm-1": [1023, 1060], "kinetic_energy_percent": {"H": 91}}, {"branches": 4, "range_cm-1": [3536, 3562], "kinetic_energy_percent": {"H": 94}}, {"branches": 2, "range_cm-1": [3574, 3602], "kinetic_energy_percent": {"H": 94}}], "zero_point_energy_meV_per_atom": 126.2, "vibrational_free_energy_meV_per_atom": {"50 K": 126, "100 K": 125, "200 K": 117, "298 K": 103, "600 K": 31, "1000 K": -115}, "vibrational_entropy_J_per_K_mol_atoms": {"50 K": 1.1, "100 K": 4.1, "200 K": 10.6, "298 K": 16.3, "600 K": 29.2, "1000 K": 40.1}, "isochoric_heat_capacity_J_per_K_mol_atoms": {"50 K": 2.5, "100 K": 6.6, "200 K": 12.4, "298 K": 15.9, "600 K": 20.5, "1000 K": 22.3}, "isochoric_specific_heat_at_298_K_J_per_g_K": 0.696, "mean_on_site_force_constant_N_per_m": {"K": 42, "Fe": 265, "H": 264, "Se": 929, "O": 316}, "rms_displacement_along_one_axis_at_298_K_Å": {"K": 0.12, "Fe": 0.081, "H": 0.156, "Se": 0.081, "O": 0.105}, "rms_displacement_along_one_axis_at_0_K_Å": {"K": 0.06, "Fe": 0.042, "H": 0.135, "Se": 0.037, "O": 0.062}, "rms_displacement_by_axis_at_298_K_Å": {"K": {"c": 0.103, "perpendicular to c": 0.127}, "Fe": {"c": 0.092, "perpendicular to c": 0.076}, "H": {"c": 0.182, "perpendicular to c": 0.142}, "Se": {"c": 0.072, "perpendicular to c": 0.085}, "O": {"c": 0.103, "perpendicular to c": 0.107}}}, "ground_state": {"method": "r²SCAN+U", "program": "dft", "energy_above_hull_meV_per_atom": 0, "magnetic_order": "ferrimagnetic", "kind_of_order_is_decided_in_this_method": false}, "notes_on_the_results": {"notes": ["The zone's boundary is listed only where a wave doubles the cell. The softest mode there has 40% of its kinetic energy on O, 31% on Fe, 16% on Se and 12% on K, and moves the atoms mostly perpendicular to c.", "The remaining notes are on the crystal's structure and ground state.", "The magnetic order is undecided, since the lowest states are too close to rank with confidence.", "The gap depends on the order: in r²SCAN+U and on the same k-points, another state, with opposed spins and no net moment, has a gap that is 0.34 eV wider.", "A non-collinear magnetic order, of which none was calculated, is likely to be lower.", "In its magnetic order, a distortion shifts atoms by up to 0.01 Å, which is averaged out in the structure that is given."]}, "run_times": {"this_property": ["r²SCAN+U single point, 206 runs (spin-polarised): from 25 s (26 atoms, 128 k-points) to 2.9 min (52 atoms, 64 k-points) on 16 vCPUs, summing to 4.8 h.", "PBEsol+U single point (26 atoms, 36 k-points, spin-polarised): 18 s on 4 vCPUs (AMD EPYC).", "PBEsol+U single point (26 atoms, 5×5×5 k-mesh, spin-polarised): 14 s on 16 vCPUs (AMD EPYC).", "PBEsol+U relaxation (26 atoms, 36 k-points, spin-polarised, 7 steps): 15 s on 16 vCPUs (AMD EPYC).", "PBEsol+U single point with band energies, 2 runs (26 atoms, 5×5×5 k-mesh, spin-polarised): 19 s (bands at 36 k-points) and 26 s (bands at 80 k-points) on 16 vCPUs (AMD EPYC).", "PBEsol+U DFPT permittivity and Born charges with their ground state (26 atoms, 60 k-points, further k-points of its own for the field's response, spin-polarised): 67 s on 16 vCPUs (AMD EPYC).", "phonopy, phonon spectrum and thermal properties from given force constants (26 atoms): 8 s on 4 vCPUs (AMD EPYC).", "phonopy, phonon density of states from given force constants (26 atoms): 4 s on 4 vCPUs (AMD EPYC).", "phonopy, phonon dispersion from given force constants (26 atoms): 1 s on 4 vCPUs (AMD EPYC).", "Together these used 78 vCPU-hours."]}}